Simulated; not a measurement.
{"formula": "Pu2H4Se", "space_group": "R-3m", "property": "altermagnetism and spin splitting", "method": {"name": "r²SCAN", "program": "dft", "known_error": "Its classing of a given order agreed with a second analysis for all 137 antiferromagnets in our tests, so it is as sure as the calculated order and structure."}, "notes": ["The values leave out spin–orbit coupling.", "The remaining notes are on the crystal's structure and ground state.", "A partly filled 5f shell has several states in r²SCAN, and a calculation can end in one that is up to 0.1 eV per atom above the lowest, with another gap and another ranking of the magnetic orders.", "The moments on plutonium are the spins alone, without the orbital moment, which opposes the spin and is usually as large or larger. The real moments on plutonium, and their order, may be quite different, or they may vanish. With five 5f electrons plutonium's real moment is about 1 μB at most, and with six it is zero, so a larger spin here doesn't mean a larger real moment.", "r²SCAN puts the filled 5f levels of plutonium too high and the empty ones too low, so the real gap may be much wider than r²SCAN's.", "The ground state's two gaps alone don't show whether spin–orbit coupling has inverted the bands.", "With spin–orbit coupling a gap in r²SCAN is usually too narrow, unless the bands are inverted, so it needn't be nearer the real one than the gap without.", "r²SCAN can choose the wrong magnetic order, or give one to a crystal that really has none."], "values": {"is_altermagnet": false, "largest_spin_moment_within_a_sphere_μB": 4.24}, "structure": {"cell": {"a": 3.864, "c": 21.888}, "sites": [["Pu", "6c", 0, 0, 0.2415], ["H", "6c", 0, 0, 0.1368], ["H", "6c", 0, 0, 0.4349], ["Se", "3a", 0, 0, 0]], "relaxed_in": "r²SCAN", "starting_structure": "a calculated one from the Alexandria database"}, "ground_state": {"method": "r²SCAN", "program": "dft", "energy_above_hull_meV_per_atom": 0, "magnetic_order": "antiferromagnetic"}, "notes_on_the_results": {"notes": ["In the calculated order, spins are parallel out to 3.86 Å, and opposed in all of the Pu–Pu pairs at 3.96 Å and in all at 4.60 Å. The real crystal's pattern can be another.", "It isn't an altermagnet, since an inversion takes one spin's atoms to the other's, which makes the two spins' bands the same at every k-point. None of the orders that were searched is one."]}}